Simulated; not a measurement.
{"formula": "BaCaAg2As2", "space_group": "P-3m1", "property": "lattice thermal conductivity", "of": {"temperature_K": 300}, "method": {"name": "the phonons' Boltzmann equation with three-phonon, four-phonon and isotope scattering, and wave-like tunnelling between branches, on forces from r²SCAN+rVV10", "program": "The DFT code, phono3py 4.13 and FourPhonon 1.3, with our own scripts for the force constants", "known_error": "In our test of r²SCAN near 300 K on 44 crystals that are bonded in three dimensions, it lay typically 13% above single crystals' measured values and 50% above polycrystals', and one in ten was off by a factor of 2."}, "notes": ["Ba and Ca are ordered here on sites with like surroundings, over which a real sample may mix them at random. The conductivity is the ordered model's. Scattering by disorder is left out, so the disordered alloy's may be several times lower, above all where it mixes unlike masses.", "The conductivity is a mean over directions, for the perfect lattice as it is at 0 K, whether or not that survives to this temperature.", "The force constants were fitted to the forces in 124 randomly displaced supercells, with Born charges found by perturbation theory with r²SCAN.", "The strongest bonds set the cubic forces' share, which says little of a loosely held atom.", "The carriers' medians are weighted by the heat that each mode carries, and that of the free path needn't be the product of the other two. These medians follow whichever modes still carry the heat, so more scattering can raise them.", "Branches are counted from the lowest at each wavevector.", "The phonons' mesh has 2,025 wavevectors, and a listed mode's share of the heat is that of all its equivalent wavevectors together. The modes nearest Γ also stand for the longer waves that the mesh misses, so their shares, and those of the lowest frequencies, depend on the mesh.", "Tunnelling between branches is in the conductivity, and is left out of the shares of the heat and of the medians.", "Wavevectors q are in the reciprocal axes of the conventional cell."], "caution": "The crystal's structure or ground state is in some doubt; see the notes after the results.", "structure": {"cell": {"a": 4.533, "c": 8.227}, "sites": [["Ba", "1a", 0, 0, 0], ["Ca", "1b", 0, 0, 0.5], ["Ag", "2d", "1/3", "2/3", 0.2897], ["As", "2d", "1/3", "2/3", 0.7307]], "relaxed_in": "r²SCAN+rVV10", "starting_structure": "a calculated one from the Alexandria database"}, "values": {"conductivity_W_per_m_K": 2.0, "conductivity_by_axis_W_per_m_K": {"a": 2.2, "b": 2.2, "c": 1.4}, "isotopically_pure_conductivity_W_per_m_K": 2.0, "conductivity_in_100_nm_grains_W_per_m_K": 1.5, "conductivity_by_axis_within_one_100_nm_grain_W_per_m_K": {"a": 1.8, "b": 1.8, "c": 1.0}, "frequency_below_which_heat_is_carried_in_100_nm_grains_cm-1": {"50%": 57, "90%": 99}, "percent_of_heat_by_the_lowest_three_branches_in_100_nm_grains": 53, "lattice_thermal_diffusivity_mm2_per_s": 1.2, "isochoric_heat_capacity_MJ_per_m3_K": 1.65, "heat_carriers": {"median_free_path_nm": 16, "median_speed_km_per_s": 2.0, "median_lifetime_ps": 7.3, "percent_of_heat_capacity_that_carries_half_the_heat": 1.5}, "frequency_below_which_heat_is_carried_cm-1": {"50%": 47, "90%": 92}, "percent_of_heat_by_frequency_cm-1": {"0 to 20": 14, "20 to 40": 27, "40 to 60": 20, "60 to 80": 23, "80 to 100": 8, "100 to 120": 2, "120 to 140": 0, "140 to 160": 1, "over 160": 5}, "percent_of_heat_by_branch": {"1": 15, "2": 20, "3": 27, "4": 7, "5": 8, "6": 7, "7 to 18": 16}, "modes_that_carry_the_most_heat": [{"branch": 3, "at": "q = (1/15, 0, 0)", "equivalent_wavevectors": 6, "frequency_cm-1": 26, "speed_km_per_s": 4.6, "lifetime_ps": 32, "percent_of_heat": 6.0}, {"branch": 3, "at": "q = (0, 0, 1/9)", "equivalent_wavevectors": 2, "frequency_cm-1": 15, "speed_km_per_s": 3.2, "lifetime_ps": 130, "percent_of_heat": 3.3}, {"branch": 2, "at": "q = (1/15, 0, 0)", "equivalent_wavevectors": 6, "frequency_cm-1": 14, "speed_km_per_s": 2.5, "lifetime_ps": 52, "percent_of_heat": 3.0}, {"branch": 3, "at": "q = (0, 1/15, 1/9)", "equivalent_wavevectors": 6, "frequency_cm-1": 28, "speed_km_per_s": 3.9, "lifetime_ps": 21, "percent_of_heat": 2.4}, {"branch": 3, "at": "q = (1/15, 0, 1/9)", "equivalent_wavevectors": 6, "frequency_cm-1": 32, "speed_km_per_s": 4.4, "lifetime_ps": 16, "percent_of_heat": 2.2}, {"branch": 1, "at": "q = (1/15, 0, 0)", "equivalent_wavevectors": 6, "frequency_cm-1": 12, "speed_km_per_s": 2.2, "lifetime_ps": 28, "percent_of_heat": 1.2}, {"branch": 1, "at": "q = (1/15, 0, 1/9)", "equivalent_wavevectors": 6, "frequency_cm-1": 15, "speed_km_per_s": 1.9, "lifetime_ps": 45, "percent_of_heat": 1.2}, {"branch": 1, "at": "q = (0, 1/15, 1/9)", "equivalent_wavevectors": 6, "frequency_cm-1": 16, "speed_km_per_s": 2.2, "lifetime_ps": 35, "percent_of_heat": 1.2}], "heat_capacity_weighted_anharmonic_linewidth_percent_of_frequency": 2.8, "cubic_forces_at_classical_thermal_displacements_percent_of_harmonic": 22, "four_phonon_percent_of_heat_carrying_phonons_scattering": 15, "tunnelling_percent_of_conductivity": 7}, "ground_state": {"method": "r²SCAN+rVV10", "program": "dft", "energy_above_hull_meV_per_atom": 18, "magnetic_order": "none"}, "notes_on_the_results": {"notes": ["The conductivity would be 18% higher without four-phonon scattering, and unchanged in the relaxation-time approximation.", "Our own correction for the longest sound waves, which phono3py's mesh samples poorly, gives 9% of the conductivity.", "The grains' walls are taken to scatter every phonon. The conductivity in grains includes 0.14 W/(m K) of tunnelling, which was calculated again with the walls' scattering added to the modes' widths. The values by axis within one grain include tunnelling.", "Tunnelling isn't calculated again for the mean values without four-phonon scattering and with one isotope of each element, but is held at 0.14 W/(m K).", "By the fitted force constants, the lowest optical mode at Γ is 42 cm⁻¹, moving the atoms mostly along c, with 64% of its kinetic energy on As and 34% on Ag; and the lowest mode of the waves that double the cell, at M, is 35 cm⁻¹, with 69% of its kinetic energy on Ag and 15% on Ba. Under 40 cm⁻¹ the fit can be off by tens of cm⁻¹, and can hide a weak instability. A mode can be low because its atoms are heavy, so these shares needn't show which atom is held most loosely.", "A separate calculation of its harmonic spectrum, by frozen waves, found no imaginary mode at its own wavevectors.", "The remaining notes are on the crystal's structure and ground state.", "In r²SCAN+rVV10, a gap as narrow as this crystal's is often half the real one, or less."]}, "run_times": {"this_property": ["Drawing of randomly displaced supercells: 1 s on 4 vCPUs (AMD EPYC).", "r²SCAN+rVV10 single point, 128 runs: from 8 s (18 atoms, 48 k-points) to 41 s (30 atoms, 60 k-points) on 16 vCPUs (AMD EPYC), summing to 44 min.", "r²SCAN DFPT permittivity and Born charges with their ground state (6 atoms, 320 k-points, further k-points of its own for the field's response): 71 s on 16 vCPUs (AMD EPYC).", "phono3py and FourPhonon, phonon Boltzmann transport with three-phonon scattering and randomly sampled four-phonon processes, after a fit of force constants to given forces (6 atoms, 2,025 three-phonon q-points): 3.0 min on 16 vCPUs (AMD EPYC).", "Together these used 13 vCPU-hours."]}}